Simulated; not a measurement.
{"material": "amorphous SiO₂/largely crystalline HfO₂ with an oxide layer of 50% Nb and 50% Tl", "family": "dipole layers between amorphous silica and largely crystalline hafnia", "design": {"dopant": "Nb", "codopant": "Tl", "share": 50}, "added_cations_1e14_per_cm2": {"Nb": 3.63, "Tl": 3.63}, "method": "Learned potentials made this structure. NEP89 quenched the two films, and PET-MAD relaxed them, and then, with every mass set to 25 u, melted the middle of the stack at 5000 K, held it at 3200 K for 4.5 ps, cooled it to 1400 K in 9 ps and then to 100 K, and relaxed it. r²SCAN at 500 eV (PAW, Γ point, dipole correction) then relaxed it for up to 12 steps, towards 0.12 eV/Å. Atoms tagged 0 stayed where the potentials put them, and those tagged 2 moved as one body. The undoped stacks' and crystalline oxides' values were calculated beforehand in the DFT code, with the same PAW files. A threshold shift is the vacuum step of a blank, which is the same stack with a layer of HfO₂, less this stack's.", "check_against_measurements": "This method missed its check: for six elements, differences between mean shifts were 0.32 V off, where 0.25 was allowed and predicting no change gives 0.44. That supports a large change's direction, and not its size. The other quantities are unchecked. No measured shift was compared for Nb. No measured shift was compared for Tl.", "limits": "There is no silicon channel, gate metal or fixed charge, and the layer was put at the interface by hand. The potentials have no explicit long-range electrostatics. PET-MAD's energies favour large dipoles more than r²SCAN's do, so it probably exaggerates differences between layers. The slab's free faces can set its gap. The melt's height is fixed by an assumed volume for each oxide, which the added thickness mostly repeats.", "note": "This is one small glass. Its step scatters from glass to glass by 0.6 to 1.2 V, depending on the layer, so only the mean of many is a prediction. A state's shares are as the DFT code divides it among the atoms, and another division would give other shares.", "zero_of_the_shifts": "The blank only adds HfO₂ to HfO₂, which should shift nothing, yet its vacuum step lies 0.26 ± 0.05 V from that of the stack with no layer, for an unknown cause. So the zero of these shifts is unsure by about that much, and those from the blank were mostly more negative than the measured ones.", "threshold_shift_of_all_cells_V": {"mean": -0.577, "standard_error": 0.077, "cells": 125, "mean_from_the_stack_with_no_layer": -0.313}, "r2SCAN": {"vacuum_step_hafnia_less_silica_eV": -2.532, "slab_gap_eV": 1.73, "highest_filled_state_shares": {"O": 0.78, "Si": 0.04, "Hf": 0.0, "Nb": 0.0, "Tl": 0.18}, "lowest_empty_state_shares": {"O": 0.35, "Si": 0.01, "Hf": 0.05, "Nb": 0.58, "Tl": 0.02}, "threshold_shift_V": 1.516, "largest_force_left_eV_per_angstrom": 0.114, "dopants": {"Nb": {"effective_coordination_number": 4.37, "oxygen_bond_angstrom": 1.896, "share_of_its_oxygens_on_Si": 0.24, "share_of_its_oxygens_on_Hf": 0.59}, "Tl": {"effective_coordination_number": 4.26, "oxygen_bond_angstrom": 2.702, "share_of_its_oxygens_on_Si": 0.53, "share_of_its_oxygens_on_Hf": 0.35}}, "Si_O_Si_bridges": 45, "oxygens_on_one_Si": 6, "O_O_bonds": 0}, "structure_from_the_learned_potentials": {"cell_angstrom": [10.5, 10.5, 30.0], "elements": "O Si O O O Si Si Si Si O O Si O O O O Si O O O O O O Si O Si O O O O O Si O O O O Si O O Si O O Si O Si Si O O O Si Si Si Si O Si Si O Si O O O Si Si O O O O O O O O O O Hf O O O Hf Hf Hf O O O Hf O O O O Hf Hf Hf Hf O Hf Hf O O O O O Hf Hf O O O Hf Hf Hf O O O O O O O Hf O O O O O O O Hf O O Hf Hf Hf O O Hf O O O O Hf O O O O O O Hf O Nb O O Nb O O O O O Nb Tl Tl Tl O Nb Tl O O O", "tags": "10011101111111000001100011010111011110101011100001010001110100000111000122221112212121111111212211222121222122221112111221121212211122112211221211111111111111111111", "positions_angstrom": [[4.451, 10.178, 12.229], [4.524, 10.298, 6.118], [1.972, 4.996, 6.664], [3.177, 0.067, 9.984], [2.746, 4.859, 11.293], [3.409, 2.231, 13.612], [3.104, 3.962, 7.234], [0.544, 6.694, 13.966], [5.639, 9.301, 11.536], [0.626, 8.191, 10.888], [9.652, 6.371, 13.223], [0.524, 9.081, 12.251], [2.96, 1.786, 12.132], [6.607, 1.573, 9.78], [4.598, 0.019, 7.756], [3.506, 0.895, 5.454], [0.924, 6.164, 7.129], [7.426, 4.479, 6.511], [9.435, 8.549, 8.828], [1.948, 6.092, 13.429], [8.434, 1.664, 12.272], [1.912, 10.171, 7.059], [0.801, 6.593, 8.698], [9.848, 1.529, 6.462], [0.737, 8.281, 13.679], [8.797, 5.806, 11.952], [3.828, 8.836, 5.893], [9.622, 9.852, 12.376], [4.62, 3.964, 6.567], [2.907, 3.762, 13.793], [4.99, 5.852, 10.528], [10.287, 7.439, 9.691], [3.237, 8.404, 8.412], [5.013, 2.176, 13.864], [7.216, 6.091, 12.227], [4.606, 5.604, 13.079], [3.082, 0.285, 11.569], [7.57, 10.186, 7.711], [9.099, 4.208, 12.096], [2.565, 8.672, 6.938], [7.086, 9.88, 11.873], [9.697, 3.078, 6.868], [7.871, 3.167, 12.444], [5.441, 7.866, 12.251], [5.62, 6.284, 11.954], [2.15, 1.126, 6.337], [9.974, 0.565, 7.775], [9.91, 5.659, 6.745], [6.497, 2.114, 7.098], [3.93, 4.625, 10.167], [7.138, 0.727, 6.527], [8.453, 0.198, 11.605], [8.919, 4.444, 7.216], [8.658, 4.427, 8.835], [4.135, 9.626, 9.04], [6.123, 3.037, 9.975], [5.354, 9.102, 9.956], [3.058, 5.078, 12.859], [6.092, 4.233, 8.713], [1.808, 10.043, 12.209], [2.488, 2.455, 7.233], [8.942, 10.105, 8.593], [6.124, 3.7, 7.17], [1.508, 7.546, 6.455], [8.492, 1.073, 5.682], [6.764, 3.631, 11.392], [8.925, 0.232, 10.075], [9.3, 6.48, 10.58], [3.309, 4.565, 8.699], [6.03, 0.002, 5.582], [0.724, 1.404, 5.605], [4.542, 3.18, 10.451], [3.603, 2.828, 22.728], [5.353, 3.945, 23.009], [0.106, 5.355, 22.527], [5.346, 5.316, 24.478], [9.008, 6.749, 20.441], [7.072, 0.43, 20.393], [7.148, 5.795, 20.42], [7.106, 1.362, 24.118], [7.104, 0.105, 22.537], [0.043, 1.987, 18.922], [1.852, 0.066, 24.49], [5.422, 3.071, 19.135], [7.101, 8.079, 22.72], [5.361, 9.486, 20.954], [1.87, 9.502, 20.928], [2.282, 10.152, 16.933], [1.918, 8.329, 19.281], [3.638, 0.428, 20.448], [0.22, 5.654, 20.453], [1.897, 2.959, 19.076], [3.592, 5.356, 22.527], [8.775, 3.029, 19.094], [8.857, 3.944, 23.012], [8.85, 5.318, 24.479], [1.893, 1.494, 20.532], [5.296, 4.214, 20.852], [8.859, 0.066, 24.489], [5.354, 0.066, 24.492], [5.351, 9.196, 23.019], [3.606, 5.593, 20.416], [3.6, 0.104, 22.535], [3.58, 9.503, 19.05], [0.106, 2.829, 22.73], [3.597, 6.607, 24.113], [1.854, 3.946, 23.016], [0.054, 0.463, 20.384], [0.105, 0.106, 22.531], [0.1, 8.08, 22.722], [5.357, 2.509, 24.538], [1.846, 7.759, 24.542], [8.991, 4.23, 20.754], [7.032, 7.413, 19.045], [5.362, 1.59, 20.608], [3.605, 1.359, 24.118], [7.046, 4.421, 18.986], [0.332, 7.025, 18.577], [3.596, 7.021, 18.817], [1.856, 2.508, 24.546], [5.351, 7.756, 24.54], [0.523, 4.589, 18.719], [7.503, 1.069, 15.704], [7.098, 6.609, 24.108], [2.78, 1.286, 14.753], [7.096, 5.355, 22.523], [5.215, 8.225, 19.361], [8.852, 9.197, 23.015], [0.106, 1.358, 24.119], [8.783, 1.533, 20.63], [1.871, 6.825, 20.685], [9.033, 8.218, 18.893], [7.108, 2.83, 22.725], [8.847, 7.759, 24.539], [6.217, 9.978, 18.705], [1.878, 4.221, 20.844], [1.849, 9.197, 23.016], [3.599, 8.079, 22.728], [8.754, 6.743, 17.249], [3.661, 4.262, 18.865], [1.85, 5.317, 24.489], [8.855, 2.509, 24.545], [8.668, 9.482, 20.607], [0.099, 6.611, 24.112], [2.093, 2.761, 17.03], [10.126, 5.569, 17.165], [5.054, 0.884, 16.345], [0.452, 6.151, 15.51], [6.789, 10.148, 16.871], [6.009, 8.713, 16.116], [7.39, 3.367, 14.008], [8.438, 9.487, 17.408], [3.703, 1.711, 18.688], [5.658, 3.477, 16.646], [6.262, 2.407, 15.28], [3.579, 8.833, 14.706], [10.38, 3.217, 9.797], [6.787, 6.315, 15.725], [5.304, 6.736, 20.753], [3.125, 1.172, 16.682], [3.463, 5.109, 16.476], [7.142, 1.867, 18.733], [9.14, 4.029, 17.158], [0.214, 9.506, 19.004]]}, "structure_after_r2SCAN": {"cell_angstrom": [10.5, 10.5, 30.0], "elements": "O Si O O O Si Si Si Si O O Si O O O O Si O O O O O O Si O Si O O O O O Si O O O O Si O O Si O O Si O Si Si O O O Si Si Si Si O Si Si O Si O O O Si Si O O O O O O O O O O Hf O O O Hf Hf Hf O O O Hf O O O O Hf Hf Hf Hf O Hf Hf O O O O O Hf Hf O O O Hf Hf Hf O O O O O O O Hf O O O O O O O Hf O O Hf Hf Hf O O Hf O O O O Hf O O O O O O Hf O Nb O O Nb O O O O O Nb Tl Tl Tl O Nb Tl O O O", "tags": "10011101111111000001100011010111011110101011100001010001110100000111000122221112212121111111212211222121222122221112111221121212211122112211221211111111111111111111", "positions_angstrom": [[4.504, 10.339, 12.195], [4.524, 10.298, 6.118], [1.972, 4.996, 6.664], [3.189, 0.112, 9.947], [2.735, 4.957, 11.197], [3.298, 2.415, 13.529], [3.104, 3.962, 7.234], [0.572, 6.878, 13.822], [5.658, 9.389, 11.526], [0.611, 8.268, 10.877], [9.638, 6.52, 13.188], [0.533, 9.234, 12.187], [2.915, 1.898, 12.059], [6.572, 1.588, 9.891], [4.598, 0.019, 7.756], [3.506, 0.895, 5.454], [0.924, 6.164, 7.129], [7.426, 4.479, 6.511], [9.435, 8.549, 8.828], [1.961, 6.337, 13.207], [8.381, 1.77, 12.263], [1.912, 10.171, 7.059], [0.801, 6.593, 8.698], [9.848, 1.529, 6.462], [0.705, 8.472, 13.64], [8.787, 5.901, 11.934], [3.828, 8.836, 5.893], [9.671, 10.058, 12.332], [4.62, 3.964, 6.567], [2.72, 3.923, 13.697], [5.004, 5.942, 10.487], [10.305, 7.466, 9.682], [3.237, 8.404, 8.412], [4.899, 2.503, 13.8], [7.207, 6.221, 12.209], [4.578, 5.668, 13.02], [3.116, 0.398, 11.516], [7.57, 10.186, 7.711], [9.124, 4.318, 12.122], [2.565, 8.672, 6.938], [7.127, 9.901, 11.892], [9.697, 3.078, 6.868], [7.878, 3.292, 12.403], [5.389, 7.961, 12.257], [5.604, 6.382, 11.92], [2.15, 1.126, 6.337], [9.974, 0.565, 7.775], [9.91, 5.659, 6.745], [6.497, 2.114, 7.098], [3.962, 4.691, 10.137], [7.138, 0.727, 6.527], [8.43, 0.313, 11.57], [8.919, 4.444, 7.216], [8.658, 4.427, 8.835], [4.135, 9.626, 9.04], [6.131, 3.07, 9.988], [5.364, 9.136, 9.96], [3.013, 5.212, 12.751], [6.092, 4.233, 8.713], [1.88, 10.106, 12.169], [2.488, 2.455, 7.233], [8.942, 10.105, 8.593], [6.124, 3.7, 7.17], [1.508, 7.546, 6.455], [8.492, 1.073, 5.682], [6.817, 3.776, 11.326], [8.903, 0.281, 10.046], [9.308, 6.519, 10.555], [3.309, 4.565, 8.699], [6.03, 0.002, 5.582], [0.724, 1.404, 5.605], [4.568, 3.262, 10.505], [3.752, 3.306, 22.484], [5.503, 4.423, 22.765], [0.256, 5.833, 22.283], [5.496, 5.794, 24.234], [9.162, 7.186, 20.204], [7.221, 0.868, 20.159], [7.283, 6.22, 20.18], [7.255, 1.84, 23.874], [7.253, 0.583, 22.292], [0.176, 2.395, 18.721], [2.002, 0.544, 24.246], [5.565, 3.492, 18.876], [7.25, 8.557, 22.475], [5.53, 9.94, 20.712], [2.014, 9.954, 20.651], [2.26, 10.357, 16.956], [2.065, 8.834, 18.941], [3.801, 0.867, 20.224], [0.391, 6.13, 20.218], [2.028, 3.366, 18.872], [3.741, 5.834, 22.283], [8.911, 3.454, 18.905], [9.006, 4.422, 22.768], [8.999, 5.796, 24.235], [2.038, 1.942, 20.332], [5.452, 4.688, 20.595], [9.008, 0.544, 24.244], [5.503, 0.544, 24.248], [5.5, 9.674, 22.775], [3.744, 6.05, 20.152], [3.75, 0.582, 22.291], [3.785, 9.94, 18.844], [0.255, 3.307, 22.486], [3.746, 7.085, 23.868], [2.003, 4.424, 22.771], [0.186, 0.894, 20.158], [0.254, 0.584, 22.287], [0.249, 8.558, 22.478], [5.506, 2.987, 24.294], [1.995, 8.237, 24.298], [9.115, 4.689, 20.54], [7.187, 7.816, 18.829], [5.509, 2.04, 20.372], [3.754, 1.837, 23.874], [7.188, 4.852, 18.743], [0.468, 7.443, 18.308], [3.762, 7.448, 18.535], [2.006, 2.986, 24.302], [5.501, 8.234, 24.296], [0.65, 4.987, 18.527], [7.461, 1.27, 15.407], [7.248, 7.087, 23.864], [2.745, 1.414, 14.67], [7.246, 5.833, 22.279], [5.376, 8.641, 19.114], [9.001, 9.675, 22.771], [0.255, 1.835, 23.875], [8.928, 1.976, 20.445], [2.027, 7.302, 20.383], [9.178, 8.61, 18.635], [7.257, 3.308, 22.481], [8.996, 8.236, 24.295], [6.419, 10.386, 18.47], [2.024, 4.687, 20.622], [1.999, 9.675, 22.772], [3.748, 8.557, 22.484], [8.858, 7.088, 17.022], [3.771, 4.67, 18.635], [2.0, 5.795, 24.245], [9.004, 2.987, 24.301], [8.8, 9.925, 20.372], [0.249, 7.088, 23.868], [2.18, 3.01, 16.841], [10.23, 5.914, 16.983], [5.052, 1.114, 16.183], [0.621, 6.345, 15.358], [6.883, 10.362, 16.612], [6.018, 8.89, 16.027], [7.347, 3.56, 13.941], [8.565, 9.768, 17.07], [3.824, 2.096, 18.479], [5.683, 3.721, 16.585], [6.192, 2.635, 15.17], [3.548, 9.0, 14.504], [10.371, 3.2, 9.768], [6.904, 6.524, 15.529], [5.434, 7.193, 20.524], [3.134, 1.369, 16.582], [3.541, 5.406, 16.238], [7.3, 2.294, 18.534], [9.257, 4.368, 16.973], [0.301, 9.925, 18.79]]}, "run_times": ["melt and quench of 2 cells with the learned potential PET-MAD, 64 runs (164 atoms): 2,164 to 11,485 s each on 4 vCPUs (AMD EPYC, Intel Xeon).", "r²SCAN relaxation, 126 runs (164 atoms): 118 to 1,470 s each on 16 vCPUs (AMD EPYC, Intel Xeon).", "HSE06 single point, 4 runs (164 atoms): 446 to 1,003 s each on 16 vCPUs (AMD EPYC, Intel Xeon)."]}